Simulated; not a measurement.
{"formula": "AlCr2Se4", "space_group": "Fd-3m", "property": "magnetic moments under pressure", "method": {"name": "r²SCAN, from cells of slightly less and more volume with the shape and atoms relaxed, at 0 K", "program": "dft", "known_error": "In our tests of r²SCAN on three strongly magnetic metals, the net moment's fall with pressure was within 12% of the measured one in two of them, but three times too small in YFe₂, and in 29 crystals whose d ln m/d ln V was 1 or more, another meta-GGA found no magnetic order in half, and typically differed by a factor of two in the rest."}, "notes": ["The remaining notes are on the crystal's structure and ground state.", "Without a U, r²SCAN can turn an insulating sulfide or selenide with moments into a metal, as r²SCAN did GaV₄S₈ in our tests, though most such metals had no gap in HSE06 either.", "r²SCAN can give a metal moments that are too large, or that the real one lacks, and can choose the wrong order."], "values": {"log_moment_slope_with_log_volume": 0.39, "hydrostatic_bulk_modulus_GPa": 76.4}, "structure": {"origin_choice": 2, "cell": {"a": 10.616}, "sites": [["Al", "8a", 0.125, 0.125, 0.125], ["Cr", "16d", 0.5, 0.5, 0.5], ["Se", "32e", 0.257, 0.257, 0.257]], "relaxed_in": "r²SCAN", "starting_structure": "a calculated one from the Alexandria database"}, "ground_state": {"method": "r²SCAN", "program": "dft", "energy_above_hull_meV_per_atom": 32, "magnetic_order": "ferromagnetic"}, "notes_on_the_results": {"notes": ["With 2% less and more volume (steps of 0.02 in ln V), and the shape and atoms relaxed, in the same magnetic order, the pressure changes by +1.59 and −1.46 GPa, which is a bulk modulus of 76.4 GPa.", "The integral of the spin density's size, which is 1.13 μB per atom, changes by −0.80% when squeezed and by +0.78% when stretched, so d ln m/d ln V is 0.39. The net moment changes by −0.004 and 0.000 μB per formula unit."]}, "run_times": {"this_property": ["r²SCAN relaxation in a fixed cell, 3 runs (14 atoms, 7×7×7 k-mesh, spin-polarised, 2 steps): 17 to 27 s each on 16 vCPUs (AMD EPYC), summing to 66 s."]}}